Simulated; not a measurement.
{"formula": "MgPdAu2", "space_group": "P4/mmm", "property": "plasma frequency and Fermi velocity", "method": {"name": "r²SCAN", "program": "The DFT code and BoltzTraP2 26.3.1", "known_error": "In our tests on 28 metals, its plasma frequencies missed the measured ones by 13% in the median and were mostly too high, most of all in the magnets Fe and FeSn, at 1.7 and 2.6 times the measured."}, "notes": ["BoltzTraP2 interpolated the bands from 693 irreducible k-points. The sums over the Fermi surface are at 300 K, without spin–orbit coupling. The plasma frequency is Drude's, unscreened. All electrons are taken to have one mean free path λ, which isn't calculated. Correlations that make electrons heavier are left out."], "values": {"plasma_frequency_eV": 5.79, "rms_fermi_velocity_1e5_m_per_s": 10.7, "resistivity_times_mean_free_path_1e-16_ohm_m2": 16.6, "lowest_plasma_frequency_eV": 4.3, "highest_plasma_frequency_eV": 6.41, "resistivity_times_mean_free_path_along_best_axis_1e-16_ohm_m2": 13.8, "resistivity_times_mean_free_path_along_worst_axis_1e-16_ohm_m2": 27.8}, "structure": {"cell": {"a": 4.019, "c": 4.051}, "sites": [["Mg", "1a", 0, 0, 0], ["Pd", "1c", 0.5, 0.5, 0], ["Au", "2e", 0, 0.5, 0.5]], "relaxed_in": "r²SCAN", "starting_structure": "a calculated one from the Alexandria database"}, "ground_state": {"method": "r²SCAN", "program": "dft", "energy_above_hull_meV_per_atom": 0, "magnetic_order": "none"}, "notes_on_the_results": {"notes": ["The plasma frequency is 6.41 eV in the ab plane and 4.30 along c, with a root mean square of 5.79. On their own k-mesh, these sums have 0.18 states per eV and atom at the Fermi level.", "The resistivity times λ is 13.8 × 10⁻¹⁶ Ω m² in the ab plane and 27.8 along c, with a harmonic mean of 16.6."]}, "run_times": {"this_property": ["r²SCAN single point with band energies, 5 runs (4 atoms, 686 k-points): from 12 s (bands at 320 k-points) to 15 s (bands at 693 k-points) on 4 vCPUs (AMD EPYC), summing to 66 s.", "BoltzTraP2, band interpolation and Boltzmann transport, 3 runs (4 atoms, 3 bands): from 8 s (115 irreducible k-points) to 10 s (693 irreducible k-points) on 4 vCPUs (AMD EPYC), summing to 28 s.", "Together these used 6.3 vCPU-minutes."]}}